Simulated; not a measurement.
{"formula": "SmOF", "space_group": "R-3m", "property": "point defect", "of": {"defect": "Tb on Sm's site"}, "method": {"name": "r²SCAN supercell at one k-point, searched from several starting structures in PBEsol, corrected for its size, and set against HSE06's band edges, with the 4f electrons of Tb held in the core, as many as Tb³⁺ has", "program": "VASP 6.6.1, with our DFT code for the band edges and the permittivity, and pydefect 0.10.1 for the correction", "known_error": "This sort of defect wasn't checked systematically, but donors' levels deeper than 0.1 eV were 0.4 eV from measured ones on average, and anion vacancies' 0.6 eV; any level at which the 4f shell of Tb gains or loses an electron is missing, and so is any charge that needs one; formation energies were 0.5 eV off for Schottky and Frenkel pairs, nearly all in halides, and a like calculation of neutral oxygen vacancies was 0.8 eV off."}, "notes": ["Charges from +2 to −2 were calculated, in a supercell of 66 atoms whose images lie 10.3 Å apart. There, at one mean-value k-point, away from Γ, VASP relaxed 15 defect structures with PBEsol, and then, with r²SCAN, the best at each charge that the defect held. A relaxation stops, often at its first step in the second functional, once it is predicted to gain under 4 meV more in the first or 8 meV in the second, and that gain is counted. One that runs out of steps may have up to 50 meV left. The size correction (after Kumagai and Oba) uses a static permittivity of 11.7 to 12.7 by axis.", "Aligned by the mean electrostatic potential, HSE06's valence-band top lies 0.71 eV below r²SCAN's, and its conduction-band bottom 0.40 eV above r²SCAN's, whose gap is 5.13 eV with the supercell's settings. The 4f electrons of Sm are held in the core, so any band edge, level or trapping that they would bring is left out. Unless it is said below, a deep level stays put while those edges move, so its depth changes by that edge's shift.", "The 4f electrons of Tb are held in the core, so any band edge, level or trapping that they would bring is left out.", "F₂ and O₂ are taken as no richer than at 1000 K and 1 bar, and all else is at 0 K.", "An electron that might trap itself beside it wasn't sought. Only the nearest neighbours are listed, so longer bonds may be left out. HSE06 often makes so wide a gap too narrow, by a few tenths of an eV or, in the widest, by over 2 eV, so levels may lie further from one edge or both than is given, and one just inside the true gap may be missed. The edges' error also passes into the formation energies of charged states, and of those with a shallow or localised carrier.", "The remaining notes are on the crystal's structure and ground state.", "Sm is calculated as trivalent, with its 4f electrons held in the core, so their moment and levels are left out. Its PAW file is pslibrary's, regenerated with an added f projector that was set by agreement with VASP.", "Sm's empty 4f level may really lie below the conduction band, and narrow the gap.", "The gap in r²SCAN is usually too narrow, unless a real 4f level lies inside it."], "caution": "Some of these results are doubtful; see the notes after them.", "values": {"host_band_gap_eV": 6.24, "stable_charges": [0], "further_charges_may_be_stable": true, "transition_levels": [], "formation_energy_with_fermi_level_at_valence_band_top_eV": {"0": 0.02}, "formation_energy_with_fermi_level_in_mid_gap_eV": 0.02, "growth_for_these_energies": {"favours_the_defect": "most", "chemical_potentials_from_elements_at_0_K_eV": {"Tb": -0.24, "Sm": 0.0}, "in_equilibrium_with": ["solid TbOF from the Materials Project"]}}, "structure": {"cell": {"a": 3.898, "c": 19.401}, "sites": [["Sm", "6c", 0, 0, 0.2419], ["O", "6c", 0, 0, 0.1215], ["F", "6c", 0, 0, 0.3697]], "relaxed_in": "r²SCAN", "starting_structure": "a calculated one from the Materials Project"}, "ground_state": {"method": "r²SCAN", "program": "our DFT code", "energy_above_hull_meV_per_atom": 0, "magnetic_order_without_4f_moments": "none"}, "notes_on_the_results": {"notes": ["At a charge of 0, it has 4 O at 2.29 Å and 4 F at 2.48 Å, where Sm had 4 O at 2.33 Å and 4 F at 2.49 Å. At a charge of −2, it has 4 O at 2.26 to 2.30 Å and 4 F at 2.45 to 2.50 Å, where Sm had 4 O at 2.33 Å and 4 F at 2.49 Å. At a charge of +1 the defect has the localised hole. It is shared by two O, which close from 2.82 to 2.43 Å and hold 44% and 40% of its orbital.", "The competing phases have Sm and Tb only as trivalent, so a real phase with another valence could raise the defect's least cost.", "The following capture's numbers are only for information, and aren't settled, since the energy of one of its two charges isn't. At a charge of +1 the defect can capture an electron from the conduction-band bottom, which frees 5.40 eV. The atoms then move, by 3.6 amu^½ Å in mass-weighted distance, and give 1.53 eV to phonons, so the emission peaks at 3.87 eV. Of that relaxation, 0.41 eV is the correction for the cell's size, mostly for the ions' polarisation beyond it. The motion and its forces are only those within the cell. By the forces that set off that motion, the phonons' mean energy is 46 meV, and so the Huang–Rhys factor is 33. That makes the band 0.62 eV wide at half its height in the cold, and 0.74 eV at 300 K. The two states' parabolas cross 2.5 eV up, which is the classical barrier to capture without light. Any error in HSE06's gap passes into these energies.", "At a charge of −2, but for the move of the conduction-band bottom to HSE06's, electrons are bound hardly more deeply than in the perfect crystal, if at all, and may lie on the host. So that charge isn't counted. A hole traps itself beside it by 0.84 eV, and in the perfect crystal by 0.76 eV, so the defect hardly binds it, and the energy and levels at a charge of +1 aren't counted. Whether a charge more negative than 0 is stable isn't known, since that turns on an energy that this method can't give.", "These numbers aren't settled, and are only for information. With the Fermi level at the valence-band top, the formation energy came out at −0.82 eV at a charge of +1, 5.86 eV at −1 and 11.61 eV at −2. A localised carrier's energy is from an orbital of the distorted cell without it, and moves with its band edge from r²SCAN to HSE06. Counted from the valence-band top, the runs put the level (+1/0) at 0.84 eV and the level (0/−2) at 5.80 eV."]}, "run_times": {"this_property": ["Our DFT code, r²SCAN single point (6 atoms, 108 k-points): 3 s on 4 vCPUs (Intel Xeon 6975P-C).", "Our DFT code, HSE06 single point with band energies (6 atoms, 64 k-points, bands at 2 k-points): 18 s on 16 vCPUs (Intel Xeon).", "Our DFT code, r²SCAN single point with band energies (6 atoms, 256 k-points, bands at 4 k-points): 9 s on 4 vCPUs (Intel Xeon Platinum 8259CL).", "Our DFT code, r²SCAN DFPT Γ-point phonons, permittivity and Born charges with their ground state (6 atoms, 108 k-points): 70 s on 4 vCPUs (AMD EPYC).", "pydefect, finite-size charge corrections, 19 runs: 2 to 3 s each on 4 vCPUs (AMD EPYC), summing to 40 s.", "Its runs, timed or not, include those on the perfect crystal, and any on an element, but not those behind its hull of competing phases."]}}